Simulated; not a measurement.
{"formula": "C16H22O2", "space_group": "P-1", "property": "relaxed structure and formation energy", "method": {"name": "r²SCAN+rVV10", "program": "dft", "known_error": "On molecular and organic crystals with hydrogen in our tests, none with a Hubbard U, it put 14 formation energies 0.1 eV per atom below their measured enthalpies, and made volumes 5% too small, on average. Its competing phases and elements may have used any of our builds. Put on one zero, their energies agreed within 0.13 meV per atom in nine of ten, but about one magnetic run in fifty ended in another state."}, "notes": ["The hull is built from a list of measured and predicted phases of these elements, in the same method. Most of those were relaxed by a learned potential and then loosely by DFT, which in a few left the potential's cell as it was.", "The formation energy leaves out zero-point energy, which matters with so much hydrogen.", "The cohesive energy is relative to free atoms, and not to free molecules.", "An organic compound can lie far above the hull and still keep, since its bonds change only over high barriers.", "The groups are judged by their atoms' distances, and leave out bonds to metals.", "A label such as C1 counts that element's sites, in the structure's order.", "The formation energy is relative to graphite, H₂ molecules and O₂ molecules.", "Our list of phases has no other structure of this formula, so none was compared.", "In a crystal of molecules, the gap in r²SCAN+rVV10 was typically 35 to 45% narrower than by G₀W₀ in our tests."], "structure": {"cell": {"a": 7.568, "b": 8.437, "c": 10.444, "alpha": 86.79, "beta": 85.58, "gamma": 82.63}, "sites": [["C", "2i", 0.0012, 0.2469, 0.3135], ["C", "2i", 0.0285, 0.1325, 0.4289], ["C", "2i", 0.0913, 0.9678, 0.6057], ["C", "2i", 0.1263, 0.109, 0.5376], ["C", "2i", 0.1417, 0.8607, 0.7239], ["C", "2i", 0.1515, 0.5899, 0.0971], ["C", "2i", 0.2454, 0.2243, 0.5759], ["C", "2i", 0.2649, 0.7237, 0.1336], ["C", "2i", 0.2833, 0.7338, 0.277], ["C", "2i", 0.2985, 0.2269, 0.96], ["C", "2i", 0.329, 0.7709, 0.72], ["C", "2i", 0.3258, 0.5049, 0.0395], ["C", "2i", 0.3604, 0.5791, 0.3447], ["C", "2i", 0.3977, 0.3643, 0.9805], ["C", "2i", 0.4225, 0.6307, 0.0586], ["C", "2i", 0.4768, 0.8749, 0.7282], ["H", "2i", -0.0086, 1.0001, 0.8495], ["H", "2i", 0.0515, 0.6288, 0.6675], ["H", "2i", 0.058, 0.6357, 0.0252], ["H", "2i", 0.1156, 0.2459, 0.2429], ["H", "2i", 0.0791, 0.5301, 0.1764], ["H", "2i", 0.176, 0.3464, 0.5734], ["H", "2i", 0.151, 0.7758, 0.3211], ["H", "2i", 0.1869, 0.8839, -0.0035], ["H", "2i", 0.1977, 0.2095, 0.0382], ["H", "2i", 0.2884, 0.1948, 0.6725], ["H", "2i", 0.2286, 0.2447, 0.8715], ["H", "2i", 0.2856, 0.48, 0.3296], ["H", "2i", 0.3326, 0.6801, 0.7995], ["H", "2i", 0.3649, 0.2255, 0.5101], ["H", "2i", 0.35, 0.7065, 0.6309], ["H", "2i", 0.367, 0.8281, 0.2882], ["H", "2i", 0.3892, 0.116, 0.9532], ["H", "2i", 0.357, 0.5929, 0.4482], ["H", "2i", 0.4574, 0.9428, 0.8151], ["H", "2i", 0.3939, 0.1987, 0.2694], ["H", "2i", 0.4838, 0.9594, 0.6453], ["H", "2i", 0.4989, 0.5443, 0.3101], ["O", "2i", 0.1074, 0.9322, 0.8442], ["O", "2i", 0.207, 0.8824, 0.0884]], "relaxed_in": "r²SCAN+rVV10", "before_relaxation": {"source": "a measured one from the Crystallography Open Database", "space_group": "P-1", "cell": {"a": 7.94, "b": 8.507, "c": 10.553, "alpha": 86.88, "beta": 85.7, "gamma": 79.87}, "sites": [["C", "2i", 0.0025, 0.2402, 0.3117], ["C", "2i", 0.0254, 0.1299, 0.4294], ["C", "2i", 0.0847, 0.9673, 0.6065], ["C", "2i", 0.1162, 0.1064, 0.539], ["C", "2i", 0.1339, 0.8605, 0.7246], ["C", "2i", 0.1707, 0.5939, 0.1089], ["C", "2i", 0.2253, 0.2206, 0.5776], ["C", "2i", 0.2749, 0.7281, 0.136], ["C", "2i", 0.3023, 0.7499, 0.2752], ["C", "2i", 0.3104, 0.2325, 0.9658], ["C", "2i", 0.3147, 0.7648, 0.7209], ["C", "2i", 0.3359, 0.5071, 0.0436], ["C", "2i", 0.383, 0.5993, 0.3466], ["C", "2i", 0.4053, 0.3669, 0.9833], ["C", "2i", 0.4253, 0.6312, 0.0595], ["C", "2i", 0.4551, 0.8612, 0.7275], ["H", "2i", 0.0055, 0.9916, 0.8474], ["H", "2i", 0.0455, 0.6472, 0.6703], ["H", "2i", 0.0773, 0.6291, 0.0513], ["H", "2i", 0.1055, 0.2324, 0.2518], ["H", "2i", 0.1299, 0.5368, 0.1863], ["H", "2i", 0.1653, 0.3305, 0.5642], ["H", "2i", 0.1901, 0.7914, 0.3193], ["H", "2i", 0.1925, 0.8805, 0.0092], ["H", "2i", 0.2133, 0.2373, 0.0293], ["H", "2i", 0.2473, 0.2005, 0.6676], ["H", "2i", 0.2681, 0.2425, 0.8803], ["H", "2i", 0.3111, 0.5172, 0.3437], ["H", "2i", 0.3219, 0.6849, 0.7929], ["H", "2i", 0.3344, 0.2053, 0.526], ["H", "2i", 0.3355, 0.7056, 0.6414], ["H", "2i", 0.3763, 0.8316, 0.2789], ["H", "2i", 0.3879, 0.1301, 0.9762], ["H", "2i", 0.3927, 0.623, 0.4354], ["H", "2i", 0.4329, 0.9253, 0.8033], ["H", "2i", 0.4346, 0.2109, 0.2679], ["H", "2i", 0.4585, 0.9322, 0.6513], ["H", "2i", 0.4973, 0.5604, 0.307], ["O", "2i", 0.1029, 0.9337, 0.844], ["O", "2i", 0.2096, 0.8846, 0.0865]]}}, "values": {"formation_energy_eV_per_atom": -0.15, "energy_above_hull_meV_per_atom": 155, "cohesive_energy_eV_per_atom": 4.66, "band_gap_eV": 4.38, "gap_is_direct": true, "least_direct_gap_eV": 4.38, "density_g_per_cm3": 1.24, "volume_Å3_per_atom": 8.23, "magnetic_order": "none", "covalent_groups_of_non_metals_per_formula_unit": {"C16H22O2": 1}, "dimensions_of_bonding": 0, "is_polar": false, "nearest_neighbours_Å": {"H–O": 0.98, "C–H": 1.09, "C–C": 1.39, "C–O": 1.42}, "neighbours": {"C1, C6, C9 and C11": "2 H at 1.09 to 1.10 Å (106 to 109° apart) and 2 C at 1.51 to 1.58 Å (C–C–C 86 to 115°)", "C2, C3, C4, C12, C14 and C15": "3 C at 1.39 to 1.53 Å", "C5 and C8": "1 O at 1.42 Å and 3 C at 1.52 to 1.58 Å", "C7, C10, C13 and C16": "3 H at 1.09 Å and 1 C at 1.49 to 1.52 Å", "H1 and H8": "1 O at 0.98 Å, facing 1 O at 1.75 to 1.79 Å (O–H···O 162 to 164°)", "H2, H3, H4, H5, H6, H7, H9, H10, H11, H12, H13, H14, H15, H16, H17, H18, H19, H20, H21 and H22": "1 C at 1.09 to 1.10 Å", "O1 and O2": "1 H at 0.98 Å and 1 C at 1.42 Å"}, "lowest_mixture_of_other_formulas": [{"formula": "CH4", "space_group": "I-43m", "share_of_atoms": 0.562, "formation_energy_eV_per_atom": -0.258, "structure_is_from": "the Materials Project"}, {"formula": "C", "share_of_atoms": 0.287}, {"formula": "H2O", "space_group": "R-3", "share_of_atoms": 0.15, "formation_energy_eV_per_atom": -1.067, "structure_is_from": "the Materials Project"}], "energy_above_that_mixture_meV_per_atom": 155}, "measured": ["Measured at 100 K: a = 7.940 Å, b = 8.507 Å, c = 10.553 Å, α = 86.88°, β = 85.70° and γ = 79.87° (Bajpai et al., Crystal Growth & Design, 2013; COD 4508406). The relaxed volume is 5.8% smaller. In the measured cell, the relaxed fractional coordinates put every atom but H within 0.28 Å of its measured place, and every H within 0.45 Å. A measured place of H is often rough, above all where it was found with X-rays, which hardly see H and put it too near the atom that it is bonded to."], "notes_on_the_results": {"notes": ["DFT reaches this structure both by itself and after a learned potential has taken the relaxation's first steps. No distortion of lower symmetry was looked for, except any that an order of spins or orbitals brings, so the crystal may be unstable against one.", "Its volume ends 6% smaller than in the measured structure from which it began. The calculation leaves out thermal and zero-point expansion.", "The strongest bonds, judged by their lengths, form separate C₁₆H₂₂O₂ groups, and the shortest contact between those is H–O at 1.75 Å. Between atoms other than H it is O–O at 2.71 Å.", "No moments survive from a start with parallel spins.", "The band gap is direct, at the zone-boundary point k = (0.5, 0, 0.5). The valence bands are as high at a point near k = (0.18, −0.16, 0.22), to within 0.01 eV. Here k is in the reciprocal axes of the conventional cell."]}, "run_times": {"relaxation_and_ground_state": ["The learned potential PET-MAD, first guess at the structure, which DFT may not use (80 atoms): 57 s on 4 vCPUs (AMD EPYC).", "r²SCAN+rVV10 single point, 2 runs (80 atoms, 18 k-points, spin-polarised): 24 to 27 s each on 16 vCPUs (Intel Xeon).", "r²SCAN+rVV10 relaxation, 4 runs (80 atoms): from 17 s (18 k-points, 2 steps) to 2.1 min (18 k-points, 18 steps) on 16 vCPUs (Intel Xeon), summing to 3.6 min.", "r²SCAN+rVV10 single point with band energies, 2 runs (80 atoms, 18 k-points): 63 s (bands at 56 k-points) and 75 s (bands at 95 k-points) on 16 vCPUs (Intel Xeon).", "Together these used 1.9 vCPU-hours."]}}